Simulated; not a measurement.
{"conductor": "NiSi (MnP type)", "space_group": "Pnma (62)", "shape": "a free-standing wire along [010]", "atoms_in_the_bare_cut's_repeat": "Ni7Si7", "nominal_diameter_nm_at_r²SCAN's_lattice": 0.8, "series": ["The wires of NiSi (MnP type) along [010]", "Conductors' bare wires of about 0.8 nm in diameter"], "about": "The ballistic conductance counts the channels that are open along the current, with the atoms at rest. It's the most that this perfect periodic structure could pass, with ideal contacts, and isn't a resistivity: a real line conducts far less once it's longer than a mean free path, and roughness can scatter its surface's states most.", "method": "Plane-wave PAW DFT in VASP, in r²SCAN, PBEsol and RPBE, at 450 eV, with the datasets Si and Ni, about 11 Å of vacuum and no dipole correction. The structure is r²SCAN's, and in PBEsol and RPBE it's scaled evenly to that method's own bulk volume, without being relaxed again. The self-consistent run, which gives the work function, has a Gaussian smearing of 0.06 eV, and k-points that span 60 Å or more. In its fixed potential we took the bands and their slopes at 55 k-points in r²SCAN, on a mesh that is 3 times as fine near the Fermi level. Our own script then continued each level linearly across its cell of that mesh, found the chemical potential at 300 K, and averaged the number of open channels over the electrons' energies. The bulk's values are calculated likewise, along the same direction. The nominal diameter and cross-section are those of a cylinder that holds the conductor's atoms at the bulk's mean volume for an atom. The excess energy is at 0 K, over as much of the bulk crystal as its atoms make. 1 fΩ m² is 10⁻¹⁵ Ω m², and one quantum is 77.5 µS.", "structure_found_by": "Of the round cuts of about this diameter through the crystal, we took the one that breaks the fewest bonds for its girth and keeps near the formula, by a count of bonds and not by DFT. It keeps r²SCAN's bulk lattice along its axis, in the shortest repeat. PBEsol relaxed all its atoms, both as cut and from a shaken start with no symmetry. The shaken one ended no lower, to within 6 meV, so r²SCAN then relaxed the other. Longer repeats and other packings weren't searched, so it needn't be the lowest form, and a real wire might reconstruct or break up. r²SCAN's relaxation has 0.1 eV of smearing, and k-points that span 40 Å or more. With those it also tried a start with parallel moments and one with mixed signs. The cell is 0.004 eV lower with moments, so it was relaxed again with them, and the other methods start from those. Each method's final run also started from larger moments, whose state is taken, with no further relaxation, if it's over 3 meV lower. r²SCAN was also searched again with its final run's settings, from parallel and mixed moments, and the lowest settled state is taken if it's over 3 meV lower, in that method alone and with no further relaxation. Another magnetic order may be lower still.", "tests": "Our sums gave free electrons' exact conductance within 1% in one, two and three dimensions, but they can miscount at a node or a small gap, usually upwards, unless the mesh there is very fine. Several metals' bulk conductances are within about 1% of those that a second code, our DFT code, gave by another method, and CoSi's and CuAl2's within 3%. A finer mesh moved most tested bulks' by at most about 1%. In six wires, of Cu, Ru, Mo, NiAl, CoSi and NbAs, a cutoff of 600 eV, 5 Å more vacuum or denser k-points in the self-consistent run moved r²SCAN's conductance by at most 1.3%, its excess energy by 0.2% and its work function by 0.09 eV (2%). Two other settings matter more. ", "lab_check": "The conductance hasn't been checked against measurements. The work functions missed our check, on 24 clean faces of ten elements, in films of 1.5 nm or more, against Derry, Kern and Worth's recommended values (as arXiv:1902.07811 quotes them). On average r²SCAN's were 0.28 eV (5.9%) off, PBEsol's 0.20 eV (4.2%) and RPBE's 0.41 eV (8.7%), mostly too low, where our mark was 5%. Their changes between faces were 38 to 43% off, against a mark of 35%, though about 89% had the right sign.", "doubts": ["Some of these results are doubtful; see the notes after them."], "results": {"r²SCAN": {"ballistic_conductance_along": {"[010]": {"in_quanta_of_2e2_over_h": 3.74, "per_area_of_the_cross_section_per_fOhm_m2": 0.58, "the_bulk's_per_fOhm_m2": 0.566, "over_the_bulk's": 1.02, "quanta_with_the_chemical_potential_shifted_by_eV": {"-0.2": 3.36, "-0.1": 3.5, "+0.1": 4.28, "+0.2": 3.96}, "percent_in_the_up_spin": 56, "conductivity_over_the_bulk's_if_all_states_had_one_lifetime": 0.683}}, "density_of_states_at_the_chemical_potential_per_eV_and_atom_of_the_conductor": 0.406, "the_bulk's_density_of_states": 0.248, "work_function_eV": 4.56, "excess_energy_eV_per_atom": 0.772, "excess_energy_per_nominal_surface_J_m2": 2.07, "moments_in_the_atoms'_spheres_muB": {"least": 0.0, "most": 0.15, "sum": 0.41}}, "PBEsol": {"lengths_scaled_by": 0.9976, "ballistic_conductance_along": {"[010]": {"in_quanta_of_2e2_over_h": 4.29, "per_area_of_the_cross_section_per_fOhm_m2": 0.67, "the_bulk's_per_fOhm_m2": 0.577, "over_the_bulk's": 1.16, "quanta_with_the_chemical_potential_shifted_by_eV": {"-0.2": 2.92, "-0.1": 3.18, "+0.1": 4.26, "+0.2": 3.93}, "conductivity_over_the_bulk's_if_all_states_had_one_lifetime": 0.73}}, "density_of_states_at_the_chemical_potential_per_eV_and_atom_of_the_conductor": 0.679, "the_bulk's_density_of_states": 0.258, "work_function_eV": 4.59, "excess_energy_eV_per_atom": 0.814, "excess_energy_per_nominal_surface_J_m2": 2.19, "moments_in_the_atoms'_spheres_muB": "none"}, "RPBE": {"lengths_scaled_by": 1.0158, "ballistic_conductance_along": {"[010]": {"in_quanta_of_2e2_over_h": 4.42, "per_area_of_the_cross_section_per_fOhm_m2": 0.666, "the_bulk's_per_fOhm_m2": 0.563, "over_the_bulk's": 1.18, "quanta_with_the_chemical_potential_shifted_by_eV": {"-0.2": 3.02, "-0.1": 3.18, "+0.1": 4.63, "+0.2": 3.96}, "conductivity_over_the_bulk's_if_all_states_had_one_lifetime": 0.749}}, "density_of_states_at_the_chemical_potential_per_eV_and_atom_of_the_conductor": 0.71, "the_bulk's_density_of_states": 0.276, "work_function_eV": 4.43, "excess_energy_eV_per_atom": 0.635, "excess_energy_per_nominal_surface_J_m2": 1.65, "moments_in_the_atoms'_spheres_muB": "none"}}, "agreement_on_the_conductance_per_area": {"[010]": {"range_across_methods_as_percent_of_their_mean": 14, "it_is": "within 3% of the bulk's in at least one method"}}, "inside_the_wire": {"about": "In r²SCAN. The shares of the conductance along [010] weigh each state by its projections on the atoms' spheres, which favour d orbitals.", "a_bond_joins_atoms_of_the_ideal_cut_within_A": 2.72, "percent_of_the_bulk's_bonds_lost": 32, "mean_change_in_a_bond's_length_percent": 0.4, "widest_distance_across_between_nuclei_A": 7.0, "percent_of_atoms_that_lost_a_bond": 79, "percent_of_the_conductance_on_those": 88}, "structure_in_r²SCAN": {"repeat_A": [[3.3378, 0.0, 0.0]], "currents'_directions": {"[010]": [1.0, 0.0, 0.0]}, "atoms_A": [["Si", 0.835, 4.389, 8.302], ["Ni", 2.503, 3.362, 7.204], ["Ni", 2.503, 5.971, 7.667], ["Si", 2.504, 4.944, 5.499], ["Si", 2.503, 2.756, 9.487], ["Ni", 0.834, 3.494, 5.452], ["Si", 0.835, 1.729, 6.917], ["Si", 0.834, 7.651, 7.703], ["Ni", 0.834, 6.228, 9.57], ["Ni", 0.834, 3.924, 10.533], ["Ni", 2.503, 0.985, 8.148], ["Ni", 0.834, 6.288, 5.897], ["Si", 2.503, 5.511, 10.861], ["Si", 2.503, 7.869, 9.517]], "their_moments_muB": [0.0, 0.0, 0.04, 0.0, 0.0, 0.02, 0.0, 0.03, 0.01, 0.0, -0.01, 0.12, 0.0, 0.0]}, "notes_on_the_results": {"doubts": ["An atom moved by 1.3 Å from the ideal cut, so this has partly rebuilt itself, and may no longer have the named faces or the crystal's packing.", "It has moments in r²SCAN, unlike the bulk in these runs. r²SCAN tends to overestimate a metal's moments, so they may be too large or spurious.", "The methods differ by over half on the largest moment, which is part of their spread.", "Its moments gain only 4 meV, on few k-points, and weren't checked on denser ones, which removed some such gains in other wires."]}, "run_times": ["r²SCAN relaxation of a bulk crystal, in VASP, 2 runs (8 atoms): 88 to 351 s each on 16 vCPUs (AMD EPYC).", "r²SCAN bands of a bulk crystal, in VASP (8 atoms): 718 s on 32 vCPUs (AMD EPYC).", "PBEsol relaxation of a bulk crystal, in VASP, which ended unfinished (8 atoms): 273 s on 16 vCPUs (AMD EPYC).", "PBEsol relaxation of a bulk crystal, in VASP (8 atoms): 122 s on 16 vCPUs (AMD EPYC).", "PBEsol bands of a bulk crystal, in VASP (8 atoms): 364 s on 32 vCPUs (AMD EPYC).", "RPBE relaxation of a bulk crystal, in VASP, which ended unfinished (8 atoms): 314 s on 16 vCPUs (AMD EPYC).", "RPBE relaxation of a bulk crystal, in VASP (8 atoms): 87 s on 16 vCPUs (AMD EPYC).", "RPBE bands of a bulk crystal, in VASP (8 atoms): 421 s on 32 vCPUs (AMD EPYC).", "PBEsol relaxation of a wire, in VASP, which ended unfinished, 2 runs (14 atoms): 501 to 552 s each on 32 vCPUs (AMD EPYC).", "PBEsol relaxation of a wire, in VASP, 2 runs (14 atoms): 164 to 198 s each on 32 vCPUs (AMD EPYC, Intel Xeon).", "r²SCAN relaxation of a wire, in VASP, 2 runs (14 atoms): 142 to 212 s each on 32 vCPUs (AMD EPYC, Intel Xeon).", "r²SCAN single point of a wire, in VASP, 5 runs (14 atoms): 180 to 473 s each on 32 vCPUs (AMD EPYC, Intel Xeon).", "r²SCAN bands of a wire, in VASP (14 atoms): 1,018 s on 32 vCPUs (Intel Xeon).", "r²SCAN single point of a bulk crystal, in VASP (8 atoms): 278 s on 16 vCPUs (AMD EPYC).", "PBEsol bands of a wire, in VASP (14 atoms): 592 s on 32 vCPUs (Intel Xeon).", "PBEsol single point of a wire, in VASP (14 atoms): 114 s on 32 vCPUs (AMD EPYC).", "PBEsol single point of a bulk crystal, in VASP (8 atoms): 119 s on 16 vCPUs (AMD EPYC).", "RPBE bands of a wire, in VASP (14 atoms): 587 s on 32 vCPUs (Intel Xeon).", "RPBE single point of a wire, in VASP (14 atoms): 433 s on 32 vCPUs (AMD EPYC).", "RPBE single point of a bulk crystal, in VASP (8 atoms): 157 s on 16 vCPUs (AMD EPYC)."]}